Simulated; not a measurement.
{"formula": "BaCoCl4", "space_group": "I4_1/amd", "property": "refractive index and optical absorption", "method": {"name": "r²SCAN+U+rVV10 by independent particles, moved to HSE06's gap, without excitons, local fields, phonons or spin–orbit coupling", "program": "dft", "known_error": "We have no test on magnets, and in our tests on 54 other crystals with direct gaps over 1.2 eV, it missed the refractive index measured below the gap by 3% on average."}, "notes": ["In a magnet one shift for all transitions is crude, and those within an ion's own shell, which colour many such crystals, are missing.", "The onsets share the error of HSE06's gap. In our tests on 44 magnetic insulators of 3d metals, HSE06 missed the measured gap, mostly an edge of absorption, by 0.7 eV on average, and was usually too wide.", "Coordinates of k are in the reciprocal axes of the conventional cell.", "The remaining notes are on the crystal's structure and ground state.", "In our tests on five chlorides and bromides, the gap in r²SCAN with a U was up to 1.5 eV too narrow.", "r²SCAN+U+rVV10 can choose the wrong magnetic order, or give one to a crystal that really has none."], "structure": {"origin_choice": 2, "cell": {"a": 9.582, "c": 8.218}, "sites": [["Ba", "4a", 0, 0.75, 0.125], ["Co", "4b", 0, 0.25, 0.375], ["Cl", "16h", 0, 0.0675, 0.1987]], "relaxed_in": "r²SCAN+U+rVV10 (U = 2.3 eV on Co)", "starting_structure": "a calculated one from the Alexandria database"}, "values": {"refractive_index_at_long_wavelengths": 1.66, "electronic_permittivity": 2.76, "refractive_index_at_589_nm": 1.69, "refractive_index_at_589_nm_by_polarisation": {"across c": 1.67, "along c": 1.71}, "birefringence_at_long_wavelengths": 0.033, "birefringence_at_589_nm": 0.035, "abbe_number": 40, "onset_of_direct_absorption_at_1_per_μm_eV": 4.82, "onset_above_band_gap_eV": 0.02, "onset_of_direct_absorption_at_10_per_μm_eV": 4.89, "direct_absorption_at_589_nm_per_μm": 0, "efficiency_of_an_ideal_solar_cell_0.5_μm_thick_by_direct_absorption_percent": 0.0}, "ground_state": {"method": "r²SCAN+U+rVV10", "program": "dft", "energy_above_hull_meV_per_atom": 65, "magnetic_order": "antiferromagnetic"}, "notes_on_the_results": {"notes": ["Every transition is moved up by 1.02 eV, which makes the least direct gap 4.80 eV, as in HSE06. That is also its band gap.", "The transition across r²SCAN+U+rVV10's least direct gap, at the zone-boundary point k = (0.5, 0.5, 0.5), is weak: its Kane energy 2|p|²/m is 0.01 eV, as a mean over polarisations (0.02 across c and 0.00 along c). No transition at that point up to 3.0 eV higher has a mean Kane energy of 1 eV. But absorption is strong just above that gap, so the transition across the least direct gap doesn't describe the edge.", "The polarisations' onsets lie close together: their spread, from where one reaches 1 per μm to where all do, is 0.01 eV.", "Up to 12 eV, the mean ε₂, smoothed by 0.1 eV, has 6 peaks, of which the lowest in energy and the most prominent are 0.58 at 4.9 eV, 0.83 at 5.7 eV, 3.5 at 8.3 eV and 4.3 at 9.3 eV."]}, "run_times": {"this_property": ["HSE06 single point with band energies (12 atoms, 3×3×3 k-mesh, bands at 5 k-points, spin-polarised): 66 s on 16 vCPUs (Intel Xeon).", "r²SCAN+U+rVV10 single point with independent-particle optics (12 atoms, 5×5×5 k-mesh, 141 bands, k·p interpolation between the k-points, spin-polarised): 55 s on 16 vCPUs (Intel Xeon).", "r²SCAN+U+rVV10 single point with independent-particle optics (12 atoms, 5×5×5 k-mesh, 1 k-point for the optics, 52 empty bands, spin-polarised): 63 s on 16 vCPUs (Intel Xeon).", "Together these used 49 vCPU-minutes."]}}